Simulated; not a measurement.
{"formula": "CuHg(SeO3)2", "space_group": "P2_1/c", "property": "relaxed structure and ground state", "method": {"name": "r²SCANh", "program": "dft", "in_general": "The crystal is relaxed with density functional theory in a plane-wave PAW code, using r²SCANh, a hybrid of r²SCAN with a tenth of exact exchange, with spin. DFT starts from a learned potential's guess (PET-MAD or PET-OMat) where that lies near the starting structure, and from the starting structure too where the guess goes far. A few collinear magnetic orders are tried wherever a moment survives, and the relaxation keeps the starting symmetry unless such an order lowers it. All this is at 0 K, for perfectly ordered crystals, without zero-point energy, spin–orbit coupling, a Hubbard U or long-range dispersion forces. Here r²SCAN relaxes each crystal first and searches its magnetic orders. r²SCANh then relaxes it again on a coarser k-mesh, and its energy is corrected to the usual mesh by the change that r²SCAN shows between the two. That leaves an error of about 2 meV per atom in an insulator, and up to 20 in a metal. Where both functionals give a crystal no moments and a gap of over 0.15 eV, and r²SCAN shows that the coarser mesh displaces its structure, that is corrected in the same way."}, "values": {"volume_Å3_per_atom": 14.73, "density_g_per_cm3": 5.84, "formation_energy_eV_per_atom": -0.758, "band_gap_eV": 3.19, "least_direct_gap_eV": 3.19, "magnetic_order": "antiferromagnetic", "net_spin_moment_μB_per_formula_unit": 0.0, "largest_atomic_spin_moment_μB": 0.73}, "structure": {"cell": {"a": 7.551, "b": 10.46, "c": 7.487, "beta": 94.88}, "sites": [["Cu", "4e", 0.1832, 0.0838, 0.4793], ["Hg", "4e", 0.2399, 0.0568, 0.01], ["Se", "4e", 0.0676, 0.7183, 0.7456], ["Se", "4e", 0.4495, 0.605, 0.1884], ["O", "4e", 0.0375, 0.6211, 0.9212], ["O", "4e", 0.0457, 0.613, 0.5706], ["O", "4e", 0.1338, 0.2087, 0.285], ["O", "4e", 0.2913, 0.0109, 0.7032], ["O", "4e", 0.3672, 0.0146, 0.3426], ["O", "4e", 0.4935, 0.6353, 0.4101]], "relaxed_in": "r²SCANh", "starting_structure": "a measured one from the Crystallography Open Database", "before_relaxation": {"space_group": "P2_1/c", "cell": {"a": 7.583, "b": 10.367, "c": 7.413, "beta": 95.01}, "sites": [["Cu", "4e", 0.1831, 0.082, 0.4806], ["Hg", "4e", 0.2398, 0.055, 0.0091], ["Se", "4e", 0.0682, 0.7185, 0.7444], ["Se", "4e", 0.4515, 0.6086, 0.1905], ["O", "4e", 0.0391, 0.6163, 0.9184], ["O", "4e", 0.0493, 0.6152, 0.5646], ["O", "4e", 0.1355, 0.2121, 0.2869], ["O", "4e", 0.293, 0.0078, 0.7077], ["O", "4e", 0.3685, 0.0153, 0.3411], ["O", "4e", 0.4971, 0.6423, 0.4134]]}}, "measured": ["Measured at an unlisted temperature: a = 7.583 Å, b = 10.367 Å, c = 7.413 Å and β = 95.01° (Cao et al., Dalton Transactions, 2015; COD 7035128). The relaxed volume is 1.5% larger. In the measured cell, the relaxed fractional coordinates put every atom within 0.09 Å of its measured place."], "notes_on_the_results": {"notes": ["Relaxed CuHg(SeO₃)₂: space group P2_1/c, 40 atoms in the primitive cell, 14.73 Å³ per atom, 5.84 g/cm³", "Neighbours: Cu has 5 O (4 at 1.92 to 1.97 and 1 at 2.43 Å). Hg has 6 O at 2.21 to 2.77 Å [1 more O at 2.92 Å]. Se1 and Se2 have 3 O at 1.69 to 1.71 Å [SeO₃ trigonal pyramid]. O1 has 1 Se at 1.69 Å and 2 Cu at 1.92 and 2.43 Å. O2 has 1 Se at 1.71 Å and 2 Hg at 2.27 and 2.37 Å. O3 and O5 have 1 Se at 1.70 to 1.71 Å, 1 Cu at 1.93 to 1.97 Å (Se–O–Cu 119 to 121°) and 1 Hg at 2.63 to 2.77 Å. O4 has 1 Se at 1.71 Å, 1 Cu at 1.96 Å (Se–O–Cu 118°) and 1 Hg at 2.41 Å. O6 has 1 Se at 1.69 Å and 1 Hg at 2.21 Å (Se–O–Hg 107°). The shortest Cu–Cu distance is 3.31 Å, Cu–Hg 3.59 Å and Hg–Hg 3.80 Å.", "Formation energy: −0.758 eV per atom, from fcc Cu (space group Fm-3m), bcc Hg (space group Im-3m; r²SCANh puts this form 12 meV per atom lower than α-Hg), trigonal Se (space group P3_121) and O₂ molecules.", "Magnetism: antiferromagnetic, with no net moment. Spins are parallel out to 3.31 Å, and opposed in all of the Cu–Cu pairs at 5.08 Å and in none at 5.11 Å. The spins form (100) layers 2.8 to 4.8 Å apart, two up and two down. The moments within atomic spheres, whose radii are about 0.4 of each atom's shortest bond and so grow with it, are Cu ±0.73, O1 ±0.06, O3 ±0.06, O4 ±0.05, O5 ±0.06 μB. r²SCAN searched the magnetic orders from 14 collinear starts, and its best with opposed spins was then relaxed in r²SCANh, as were parallel spins. In r²SCANh it lies 1.1 meV per Cu below them. In r²SCAN itself, the best order with opposed spins lies 1.9 meV per Cu below parallel spins.", "r²SCAN had relaxed the crystal to 14.83 Å³ per atom.", "Band gap (r²SCANh): 3.19 eV, direct. That is in the zone of the magnetic cell, which is twice as large as the crystal's primitive cell and folds its bands. On this structure r²SCAN's gap is 1.72 eV, and direct."]}, "run_times": {"this_calculation": ["The learned potential PET-MAD, first guess at the structure, which DFT may not use (40 atoms): 31 s on 4 vCPUs (AMD EPYC).", "r²SCAN single point, 21 runs (spin-polarised): from 8 s (40 atoms, 12 k-points, light settings) to 1.9 min (80 atoms, 6 k-points, light settings) on 16 vCPUs, summing to 15 min.", "r²SCAN single point, 2 runs (40 atoms): 27 s (12 k-points, light settings) and 37 s (4 k-points, spin-polarised) on 4 vCPUs (Intel Xeon).", "r²SCAN relaxation (40 atoms, 16 k-points, spin-polarised, 9 steps): 29 s on 16 vCPUs (AMD EPYC).", "r²SCANh single point (80 atoms, 2 k-points, spin-polarised): 72 s on 32 vCPUs (AMD EPYC).", "r²SCANh single point (40 atoms, 4 k-points, spin-polarised): 64 s on 16 vCPUs (Intel Xeon).", "PBEsol+U single point, 2 runs (80 atoms, 4 k-points, spin-polarised): 16 to 24 s each on 16 vCPUs (AMD EPYC).", "PBEsol+U single point, 2 runs (40 atoms, 4 k-points, spin-polarised): 17 to 39 s each on 4 vCPUs (AMD EPYC).", "PBEsol+U search for the lowest filling of the orbitals (80 atoms, 4 k-points, spin-polarised, light settings): 1.7 min on 16 vCPUs (Intel Xeon).", "PBEsol+U search for the lowest filling of the orbitals (40 atoms, 4 k-points, spin-polarised, light settings): 3.2 min on 4 vCPUs (AMD EPYC).", "r²SCANh single point (80 atoms, 2 k-points, spin-polarised): 7.9 min on 32 vCPUs (AMD EPYC).", "r²SCANh single point (40 atoms, 4 k-points, spin-polarised): 4.1 min on 16 vCPUs (AMD EPYC).", "r²SCANh relaxation (80 atoms, 2 k-points, spin-polarised, 7 steps): 2.7 min on 32 vCPUs (Intel Xeon).", "r²SCANh relaxation (40 atoms, 4 k-points, spin-polarised, 8 steps): 95 s on 16 vCPUs (AMD EPYC).", "r²SCAN single point with band energies, 2 runs (80 atoms, 36 k-points, spin-polarised): 1.9 min (bands at 34 k-points) and 2.3 min (bands at 20 k-points) on 16 vCPUs.", "r²SCANh single point with band energies (80 atoms, 4 k-points, bands at 2 k-points, spin-polarised): 2.1 min on 32 vCPUs (AMD EPYC).", "Together these used 15 vCPU-hours."]}}